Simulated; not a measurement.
{"series": "Wet etching by water, with 3 further water molecules: Si(OH)₂–OSiH₃, with OH or O⁻ on the centre", "what_changes": "the number of O⁻ groups on the centre", "about": "These values are gathered from the members' own records, and the series may have further members that aren't given here. A pair of members is compared in the methods that have both. The methods disagree on it if two put it in opposite orders, each by more than any stated margin, and it's otherwise too close to tell if one is within that margin. Signs are counted likewise. A percentage is null where the mean size is within the margin. Agreement between methods doesn't show that they're right.", "quantities": [{"quantity": "the free-energy barrier at 25 °C, in kJ/mol, as the largest rise from the separate reactants, their complex or an intermediate", "methods_and_checks": ["Each cluster is a free molecule, whose name gives the bond that breaks after a dash, or as atoms 1 and 2 of its SMILES, and one step's rate isn't a film's etch rate. The functionals' values are def2-TZVPD single points by PySCF 2.15.1, in SMD water unless another continuum is named, on B3LYP-D4's structures, which a learned potential proposed, and with B3LYP-D4's vibrations. Any CCSD(T) is Psi4 1.11's DLPNO, with MP2's correction to the basis limit and ωB97M-V's solvation. The separate reactants are the cluster alone, and the etchant with its waters, each at 1 mol/L but for water, which is pure. Every method's barrier is along the path whose top is the lowest found by ωB97M-V, though it may start from a minimum beside that path, and every method's highest free energy is on that same path, which needn't be the lowest by the other methods. These calculations missed their check against measurements. ωB97M-V's barriers are 13 kJ/mol (17%) off on average for molecules in water, and order 49 of 53 clearly different pairs rightly, but its differences are about as far off as the measured ones are large. Against films' etch rates it's 27 kJ/mol (30%) off for Si, Ge and their compounds, and 44 (54%) too low for metals' oxides. It orders only 24 of 35 clear pairs of films rightly, and wrongly makes nitride faster than silica in dilute HF, and Ge slower than Si in H₂O₂."], "members": [{"member": "Si(OH)₃–OSiH₃", "note": "Associative.", "ωB97M-V": 85.5, "PBE0-D3(BJ)": 79.7, "r²SCAN-D4": 72.7, "LC-ωPBE-D3(BJ)": 84.4, "CCSD(T)": 95.3, "ωB97M-V in C-PCM": 92.6}, {"member": "Si(OH)₂(O⁻)–OSiH₃", "note": "Associative.", "ωB97M-V": 52.0, "PBE0-D3(BJ)": 59.9, "r²SCAN-D4": 52.4, "LC-ωPBE-D3(BJ)": 57.2, "CCSD(T)": 55.5, "ωB97M-V in C-PCM": 49.4}], "agreement": {"margin": 4.0, "all methods": {"on_each_member's_sign": {"agree": 2, "disagree": 0}, "on_each_pair's_order": {"agree": 1, "disagree": 0}}, "PBE0-D3(BJ) against ωB97M-V": {"on_each_member's_sign": {"agree": 2, "disagree": 0}, "on_each_pair's_order": {"agree": 1, "disagree": 0}, "mean_difference": 1.05, "mean_absolute_difference_as_percent_of_the_mean_size": 10.0, "mean_absolute_difference_in_changes_between_members_as_percent_of_their_mean_size": 40.9}, "r²SCAN-D4 against ωB97M-V": {"on_each_member's_sign": {"agree": 2, "disagree": 0}, "on_each_pair's_order": {"agree": 1, "disagree": 0}, "mean_difference": -6.2, "mean_absolute_difference_as_percent_of_the_mean_size": 9.6, "mean_absolute_difference_in_changes_between_members_as_percent_of_their_mean_size": 39.4}, "LC-ωPBE-D3(BJ) against ωB97M-V": {"on_each_member's_sign": {"agree": 2, "disagree": 0}, "on_each_pair's_order": {"agree": 1, "disagree": 0}, "mean_difference": 2.05, "mean_absolute_difference_as_percent_of_the_mean_size": 4.6, "mean_absolute_difference_in_changes_between_members_as_percent_of_their_mean_size": 18.8}, "CCSD(T) against ωB97M-V": {"on_each_member's_sign": {"agree": 2, "disagree": 0}, "on_each_pair's_order": {"agree": 1, "disagree": 0}, "mean_difference": 6.65, "mean_absolute_difference_as_percent_of_the_mean_size": 9.7, "mean_absolute_difference_in_changes_between_members_as_percent_of_their_mean_size": 18.8}, "ωB97M-V in C-PCM against ωB97M-V": {"on_each_member's_sign": {"agree": 2, "disagree": 0}, "on_each_pair's_order": {"agree": 1, "disagree": 0}, "mean_difference": 2.25, "mean_absolute_difference_as_percent_of_the_mean_size": 7.1, "mean_absolute_difference_in_changes_between_members_as_percent_of_their_mean_size": 29.0}}}, {"quantity": "the path's highest free energy above the separate reactants at 25 °C, in kJ/mol", "methods_and_checks": ["Each cluster is a free molecule, whose name gives the bond that breaks after a dash, or as atoms 1 and 2 of its SMILES, and one step's rate isn't a film's etch rate. The functionals' values are def2-TZVPD single points by PySCF 2.15.1, in SMD water unless another continuum is named, on B3LYP-D4's structures, which a learned potential proposed, and with B3LYP-D4's vibrations. Any CCSD(T) is Psi4 1.11's DLPNO, with MP2's correction to the basis limit and ωB97M-V's solvation. The separate reactants are the cluster alone, and the etchant with its waters, each at 1 mol/L but for water, which is pure. Every method's barrier is along the path whose top is the lowest found by ωB97M-V, though it may start from a minimum beside that path, and every method's highest free energy is on that same path, which needn't be the lowest by the other methods. These calculations missed their check against measurements. ωB97M-V's barriers are 13 kJ/mol (17%) off on average for molecules in water, and order 49 of 53 clearly different pairs rightly, but its differences are about as far off as the measured ones are large. Against films' etch rates it's 27 kJ/mol (30%) off for Si, Ge and their compounds, and 44 (54%) too low for metals' oxides. It orders only 24 of 35 clear pairs of films rightly, and wrongly makes nitride faster than silica in dilute HF, and Ge slower than Si in H₂O₂."], "members": [{"member": "Si(OH)₃–OSiH₃", "ωB97M-V": 85.5, "PBE0-D3(BJ)": 79.7, "r²SCAN-D4": 72.7, "LC-ωPBE-D3(BJ)": 84.4, "CCSD(T)": 95.3, "ωB97M-V in C-PCM": 92.6}, {"member": "Si(OH)₂(O⁻)–OSiH₃", "ωB97M-V": 35.7, "PBE0-D3(BJ)": 34.7, "r²SCAN-D4": 25.0, "LC-ωPBE-D3(BJ)": 38.1, "CCSD(T)": 42.4, "ωB97M-V in C-PCM": 19.3}], "agreement": {"margin": 4.0, "all methods": {"on_each_member's_sign": {"agree": 2, "disagree": 0}, "on_each_pair's_order": {"agree": 1, "disagree": 0}}, "PBE0-D3(BJ) against ωB97M-V": {"on_each_member's_sign": {"agree": 2, "disagree": 0}, "on_each_pair's_order": {"agree": 1, "disagree": 0}, "mean_difference": -3.4, "mean_absolute_difference_as_percent_of_the_mean_size": 5.6, "mean_absolute_difference_in_changes_between_members_as_percent_of_their_mean_size": 9.6}, "r²SCAN-D4 against ωB97M-V": {"on_each_member's_sign": {"agree": 2, "disagree": 0}, "on_each_pair's_order": {"agree": 1, "disagree": 0}, "mean_difference": -11.8, "mean_absolute_difference_as_percent_of_the_mean_size": 19.4, "mean_absolute_difference_in_changes_between_members_as_percent_of_their_mean_size": 4.2}, "LC-ωPBE-D3(BJ) against ωB97M-V": {"on_each_member's_sign": {"agree": 2, "disagree": 0}, "on_each_pair's_order": {"agree": 1, "disagree": 0}, "mean_difference": 0.65, "mean_absolute_difference_as_percent_of_the_mean_size": 2.9, "mean_absolute_difference_in_changes_between_members_as_percent_of_their_mean_size": 7.0}, "CCSD(T) against ωB97M-V": {"on_each_member's_sign": {"agree": 2, "disagree": 0}, "on_each_pair's_order": {"agree": 1, "disagree": 0}, "mean_difference": 8.25, "mean_absolute_difference_as_percent_of_the_mean_size": 13.6, "mean_absolute_difference_in_changes_between_members_as_percent_of_their_mean_size": 6.2}, "ωB97M-V in C-PCM against ωB97M-V": {"on_each_member's_sign": {"agree": 2, "disagree": 0}, "on_each_pair's_order": {"agree": 1, "disagree": 0}, "mean_difference": -4.65, "mean_absolute_difference_as_percent_of_the_mean_size": 19.4, "mean_absolute_difference_in_changes_between_members_as_percent_of_their_mean_size": 47.2}}}, {"quantity": "the free energy of the whole reaction with the neutral reagent, between separate molecules with no explicit water at 25 °C, in kJ/mol", "methods_and_checks": ["Each cluster is a free molecule, whose name gives the bond that breaks after a dash, or as atoms 1 and 2 of its SMILES, and one step's rate isn't a film's etch rate. The functionals' values are def2-TZVPD single points by PySCF 2.15.1, in SMD water unless another continuum is named, on B3LYP-D4's structures, which a learned potential proposed, and with B3LYP-D4's vibrations. Any CCSD(T) is Psi4 1.11's DLPNO, with MP2's correction to the basis limit and ωB97M-V's solvation. The separate reactants are the cluster alone, and the etchant with its waters, each at 1 mol/L but for water, which is pure.", "Against eight measured equilibria, ωB97M-V's net reactions are 28 kJ/mol (109%) too favourable for the four in which HF replaces a borate's OH, and 6 (47%) off on average for the rest."], "members": [{"member": "Si(OH)₃–OSiH₃", "ωB97M-V": 4.7, "PBE0-D3(BJ)": 5.0, "r²SCAN-D4": 3.9, "LC-ωPBE-D3(BJ)": 6.6, "CCSD(T)": 7.1, "ωB97M-V in C-PCM": 5.4}, {"member": "Si(OH)₂(O⁻)–OSiH₃", "ωB97M-V": 6.8, "PBE0-D3(BJ)": 6.9, "r²SCAN-D4": 7.2, "LC-ωPBE-D3(BJ)": 8.0, "CCSD(T)": 8.5, "ωB97M-V in C-PCM": 8.7}], "agreement": {"margin": 4.0, "all methods": {"on_each_member's_sign": {"agree": 1, "disagree": 0, "too_close_to_tell": 1}, "on_each_pair's_order": {"agree": 0, "disagree": 0, "too_close_to_tell": 1}}, "PBE0-D3(BJ) against ωB97M-V": {"on_each_member's_sign": {"agree": 2, "disagree": 0}, "on_each_pair's_order": {"agree": 0, "disagree": 0, "too_close_to_tell": 1}, "mean_difference": 0.2, "mean_absolute_difference_as_percent_of_the_mean_size": 3.5, "mean_absolute_difference_in_changes_between_members_as_percent_of_their_mean_size": null}, "r²SCAN-D4 against ωB97M-V": {"on_each_member's_sign": {"agree": 1, "disagree": 0, "too_close_to_tell": 1}, "on_each_pair's_order": {"agree": 0, "disagree": 0, "too_close_to_tell": 1}, "mean_difference": -0.2, "mean_absolute_difference_as_percent_of_the_mean_size": 10.4, "mean_absolute_difference_in_changes_between_members_as_percent_of_their_mean_size": null}, "LC-ωPBE-D3(BJ) against ωB97M-V": {"on_each_member's_sign": {"agree": 2, "disagree": 0}, "on_each_pair's_order": {"agree": 0, "disagree": 0, "too_close_to_tell": 1}, "mean_difference": 1.55, "mean_absolute_difference_as_percent_of_the_mean_size": 27.0, "mean_absolute_difference_in_changes_between_members_as_percent_of_their_mean_size": null}, "CCSD(T) against ωB97M-V": {"on_each_member's_sign": {"agree": 2, "disagree": 0}, "on_each_pair's_order": {"agree": 0, "disagree": 0, "too_close_to_tell": 1}, "mean_difference": 2.05, "mean_absolute_difference_as_percent_of_the_mean_size": 35.7, "mean_absolute_difference_in_changes_between_members_as_percent_of_their_mean_size": null}, "ωB97M-V in C-PCM against ωB97M-V": {"on_each_member's_sign": {"agree": 2, "disagree": 0}, "on_each_pair's_order": {"agree": 0, "disagree": 0, "too_close_to_tell": 1}, "mean_difference": 1.3, "mean_absolute_difference_as_percent_of_the_mean_size": 22.6, "mean_absolute_difference_in_changes_between_members_as_percent_of_their_mean_size": null}}}]}